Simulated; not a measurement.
{"formula": "Sr4TiRuO8", "space_group": "Cmmm", "property": "magnetic ordering temperature, exchange couplings and magnons", "method": {"name": "r²SCAN fit to collinear orders' energies, with a classical Monte Carlo", "program": "The DFT code and UppASD 6.0.2", "known_error": "On insulators in our tests, it came within a quarter of the measured ordering temperature for 8 of 17, and was mostly too high."}, "notes": ["The couplings are from the energies of collinear orders, with the relaxed crystal held. 10 runs were made, in cells of up to 28 atoms. The k-meshes have 60 to 72 points.", "They are fitted to E = −Σ J e·e over pairs of unit vectors, so a positive J favours parallel spins. There are 5 couplings, out to 8.8 Å, which take in those of longer bonds. They have as many terms as there are energies, so nothing tests the fit.", "The magnons are from linear spin-wave theory without anisotropy.", "The Curie–Weiss temperature is much rougher than an ordering temperature, and can have the wrong sign where couplings compete.", "A coupling's neighbours are the number of such pairs that an atom of its first site has, on average.", "With the same couplings, quantum spins S would have mean-field and Curie–Weiss temperatures (S + 1)/S times as large as these classical ones.", "The remaining notes are on the crystal's structure and ground state.", "r²SCAN can choose the wrong magnetic order, or give one to a crystal that really has none."], "caution": "The crystal's structure or ground state is in some doubt; see the notes after the results.", "structure": {"cell": {"a": 5.558, "b": 12.453, "c": 5.553}, "sites": [["Sr", "4i", 0, 0.3568, 0], ["Sr", "4j", 0, 0.1423, 0.5], ["Ti", "2a", 0, 0, 0], ["Ru", "2c", 0.5, 0, 0.5], ["O", "4i", 0, 0.1596, 0], ["O", "4j", 0, 0.3414, 0.5], ["O", "8o", 0.2461, 0, 0.2472]], "relaxed_in": "r²SCAN", "starting_structure": "a calculated one, made by putting other elements into a structure from the Materials Project or the Crystallography Open Database and relaxing it with the learned potential PET-OMat"}, "values": {"neel_temperature_K": 5.1, "mean_field_temperature_K": 7.0, "curie_weiss_temperature_K": -5.1, "model_keeps_the_order": true, "magnon_bandwidth_meV": 2.5, "fastest_magnon_speed_km_per_s": 1.5, "slowest_magnon_speed_km_per_s": 0.75, "mean_spins_with_what_they_induce_μB": {"Ru": 2.0}, "chief_couplings": [{"pair": "Ru–Ru", "distance_Å": 5.56, "neighbours": 2, "spins": "parallel", "J_meV": -0.11}, {"pair": "Ru–Ru", "distance_Å": 5.56, "neighbours": 2, "spins": "parallel", "J_meV": 0.0}, {"pair": "Ru–Ru", "distance_Å": 6.82, "neighbours": 4, "spins": "opposed", "J_meV": -0.38}, {"pair": "Ru–Ru", "distance_Å": 7.86, "neighbours": 4, "spins": "parallel", "J_meV": 0.12}, {"pair": "Ru–Ru", "distance_Å": 8.79, "neighbours": 8, "spins": "opposed", "J_meV": -0.01}]}, "ground_state": {"method": "r²SCAN", "program": "dft", "energy_above_hull_meV_per_atom": 0, "magnetic_order": "antiferromagnetic"}, "notes_on_the_results": {"notes": ["All of one atom's couplings add up to: Ru +1.80 meV. In such a sum each counts as positive where it favours this order. In the model, parallel spins lie 1.6 meV per spin above this order, with the structure held.", "In the model this order is stable against every small turn, so no spiral, canting or other order lies lower.", "The remaining notes are on the crystal's structure and ground state.", "Without a U, the gap in r²SCAN of a compound with moments on an open d shell can be several times too narrow.", "The ground state leaves out spin–orbit coupling, which is strong on Ru, and can change or remove the moments, and with them the order and any gap."]}, "run_times": {"this_property": ["r²SCAN single point, 10 runs (28 atoms, spin-polarised): from 13 s to 26 s (both of those: 60 k-points) on 16 vCPUs (AMD EPYC), summing to 2.9 min.", "UppASD, classical Heisenberg Monte Carlo temperature scan with the model's ground state and spin waves (2 spins and 20 couplings per cell, supercells of some thousands of spins): 21 s on 16 vCPUs (AMD EPYC).", "Together these used 51 vCPU-minutes."]}}